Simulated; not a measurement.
{"formula": "Pt2PdIn", "space_group": "P4/mmm", "property": "phonon-limited electrical resistivity", "method": {"name": "Harmonic phonons and their coupling to the electrons by linear response in PBEsol, with spin–orbit coupling, and then the Boltzmann equation, whose result our own script scales to the converged plasma energy", "program": "dft", "known_error": "In our tests on 16 heavy metals it gave 0.6 to 1.3 times the measured resistivities, and typically 0.85 times."}, "notes": ["Pt and Pd are ordered here on sites with like surroundings, over which a real sample may mix them at random. The resistivity is the ordered model's. Scattering by disorder is left out, and can far outweigh the phonons', so the disordered alloy's may be many times higher.", "The mesh of phonons stands for a supercell 12 Å wide. The electrons' smearing of 0.4 eV, with which the phonons were calculated, can hide a weak charge-density wave. For the sums over the Fermi surface, the phonons and their coupling were interpolated onto a much denser mesh.", "The resistivity that is given without an axis is the inverse of the conductivity's mean over directions, the mean free path is a mean too, and the plasma energy a root mean square.", "Spin fluctuations are left out, and if they are strong here they would add to the resistivity.", "In our tests on 19 superconductors, which were without spin–orbit coupling, λ in PBEsol missed the value inferred from experiment by a factor of 1.4 on average.", "It's in PBEsol since we don't run r²SCAN's linear response with spin–orbit coupling."], "caution": "Some of these results are doubtful; see the notes after them.", "values": {"resistivity_300K_microohm_cm": 24, "resistivity_by_axis_300K_microohm_cm": {"a": 23, "c": 26}, "resistivity_rise_300K_percent_per_K": 0.35, "resistivity_77K_microohm_cm": 4.8, "resistivity_of_8nm_wire_along_best_of_three_axes_300K_microohm_cm": 36, "current_weighted_mean_free_path_300K_nm": 5.2, "drude_lifetime_300K_fs": 12, "electronic_thermal_conductivity_by_wiedemann_franz_300K_W_per_m_K": 30, "plasma_energy_eV": 4.0, "plasma_energy_by_axis_eV": {"a": 4.1, "c": 3.8}, "root_mean_square_fermi_speed_1e6_m_per_s": 0.36, "states_of_both_spins_at_fermi_level_per_eV_per_atom": 0.78, "electron_phonon_coupling_lambda": 0.32, "transport_electron_phonon_coupling": 0.34, "phonon_energy_below_which_half_of_the_transport_coupling_lies_meV": 11, "phonon_energy_below_which_half_of_the_resistivity_at_77K_lies_meV": 11}, "structure": {"cell": {"a": 3.988, "c": 4.052}, "sites": [["Pt", "2e", 0, 0.5, 0.5], ["Pd", "1a", 0, 0, 0], ["In", "1c", 0.5, 0.5, 0]], "relaxed_in": "r²SCAN", "starting_structure": "a calculated one from the Alexandria database"}, "ground_state": {"method": "r²SCAN", "program": "dft", "energy_above_hull_meV_per_atom": 5, "magnetic_order": "none"}, "notes_on_the_results": {"notes": ["The values aren't for the structure given, but for the one to which it relaxes again in PBEsol without spin–orbit coupling, where its volume is 1.8% smaller.", "In μΩ cm, the resistivity is 1207 times the transport coupling, λ_tr, over the square of the plasma energy in eV, times 0.98 for how fully 300 K excites the phonons, and times 0.99 for the rest: the current favours the states that scatter least, and the bands change within kT of the Fermi level. The rise with temperature and the value at 77 K are by Ziman's formula, which at 77 K lay 10 to 80% above the full Boltzmann equation in our tests.", "The wire is a square one along a, the best of three directions at right angles, whose walls scatter every electron diffusely. Wires in other directions may differ: in our two tests on cubic metals, they gave up to 7% more in NiAl, and about twice as much in ReO₃.", "The mean free path isn't scaled to the converged plasma energy, and its convergence with the mesh for the Fermi surface wasn't checked. With an eighth of the points on the mesh for the Fermi surface, the resistivity comes out 1% lower, and the wire's differs by 1%. The full mesh's density of states is within 3% of the converged one. The phonons' own mesh wasn't refined. The phonons were calculated directly at none of the wavevectors that would double the primitive cell, so an instability there could be missed."]}, "run_times": {"this_property": ["PBEsol single point (4 atoms, 128 k-points): 15 s on 4 vCPUs (Intel Xeon).", "PBEsol relaxation, 2 runs (4 atoms, 5 steps): 22 s (588 k-points) and 79 s (3,168 k-points) on 4 vCPUs (Intel Xeon).", "PBEsol+SOC DFPT electron–phonon coupling with its ground state, Boltzmann resistivity and Eliashberg equations (4 atoms, 9×9×9 k-mesh, 3×3×3 q-mesh, 22×22×22 fine k- and q-mesh): 11 min on 60 vCPUs (Intel Xeon).", "Together these used 11 vCPU-hours."]}}